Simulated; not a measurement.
{"formula": "Rh2CuBi", "space_group": "Fm-3m", "property": "orbital make-up of the electronic states", "method": {"name": "r²SCAN, with Löwdin's projections of the states", "program": "our DFT code", "known_error": "In our tests on 61 crystals, our DFT code and VASP agreed within 0.05 eV on a centre and 1 point on a share nine times in ten, but another choice of orbitals often changes a share by 10 to 60% of itself, and typically moves a centre by 0.1 eV, or by 0.3 for an early metal's d and 0.7 for a metal's p."}, "notes": ["Our DFT code projects the states on free atoms' orbitals, made orthogonal by Löwdin's method, and our own script averages over energy, so counts and shares are approximate.", "A shell's centre is the mean energy of the middle 80% of its filled states, over all its element's atoms, and its marks are the means around their 10% and 90% points. Its count includes its share of the bonds, so a formally empty shell has one too.", "Energies are from the Fermi level, and states are counted down to −12 eV, or −17 for Bi 6s and Bi 6p. A shell may have gaps between its marks, so its centre is a mean and needn't be a level. Weight in a distant band can pull a mark far out, and the centre too.", "Densities of states are of both spins, and are converged to about 5%, except beside narrow peaks and in dips. Those at the Fermi level are averaged over about 0.1 eV, so beside a steep edge they take in its tail.", "The rest of the states lies in shells that aren't named, such as most elements' outer s, or in no orbital, as between the atoms. Most metals' empty p shells aren't projected on, so their neighbours' counts and shares take in part of that weight.", "These states are calculated without spin–orbit coupling, which would split Bi 6p."], "caution": "The crystal's structure or ground state is in some doubt; see the notes after the results.", "structure": {"cell": {"a": 6.304}, "sites": [["Rh", "8c", 0.25, 0.25, 0.25], ["Cu", "4a", 0, 0, 0], ["Bi", "4b", 0.5, 0.5, 0.5]], "relaxed_in": "r²SCAN", "starting_structure": "a calculated one from the Alexandria database"}, "values": {"filled_shells": {"Rh 4d": {"electrons_per_atom": 8.5, "centre_eV": -2.64, "lower_mark_eV": -4.8, "upper_mark_eV": -1.0}, "Cu 3d": {"electrons_per_atom": 9.8, "centre_eV": -2.61, "lower_mark_eV": -3.9, "upper_mark_eV": -1.4}, "Bi 6s": {"electrons_per_atom": 1.6, "centre_eV": -12.36, "lower_mark_eV": -13.0, "upper_mark_eV": -6.8}, "Bi 6p": {"electrons_per_atom": 3.1, "centre_eV": -5.01, "lower_mark_eV": -6.7, "upper_mark_eV": -2.1}}, "states_at_the_fermi_level_per_eV_per_atom": 0.76, "mean_states_per_eV_per_atom_in_ranges_from_the_fermi_level": {"−1.5 to 0 eV": 0.95, "−0.3 to 0 eV": 0.43, "0 to 0.3 eV": 0.92, "0 to 1.5 eV": 0.51}, "shares_at_the_fermi_level_percent": {"Rh 4d": 67, "Bi 6p": 14, "Bi 6s": 5, "Cu 3d": 4, "the rest": 11}, "states_at_the_fermi_level_per_eV_per_atom_of_its_element": {"Rh 4d": 1.02, "Cu 3d": 0.12, "Bi 6s": 0.14, "Bi 6p": 0.43}}, "ground_state": {"method": "r²SCAN", "program": "our DFT code", "energy_above_hull_meV_per_atom": 102, "magnetic_order": "ferromagnetic", "kind_of_order_is_decided_in_this_method": false}, "notes_on_the_results": {"notes": ["Within 1.5 eV of the Fermi level the density of states, per eV and atom and averaged over about 0.1 eV, is highest (2.15) at −1.15 eV. It stays above half of that from −1.53 to −0.93 eV, which reaches beyond those 1.5 eV. Within 1.5 eV of the Fermi level it is lowest (0.26) at the upper end of that range.", "The remaining notes are on the crystal's structure and ground state.", "The magnetic order is undecided, since the lowest states are too close to rank with confidence. DFT often gives a metal weak moments that the real one lacks, so this one's may not be real."]}, "run_times": {"this_property": ["Our DFT code, r²SCAN single point with density of states (4 atoms, 10×10×10 k-mesh, 18×18×18 k-mesh for the density of states, spin-polarised): 32 s on 4 vCPUs (AMD EPYC)."]}}